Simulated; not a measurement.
{"formula": "Mg4SnSe6", "space_group": "Cc", "property": "relaxed structure and formation energy", "method": {"name": "r²SCAN+rVV10", "program": "dft"}, "notes": ["A learned potential took the relaxation's first steps, and DFT finished it. No distortion of lower symmetry was looked for, except any that an order of spins or orbitals brings, so the crystal may be unstable against one.", "The values with spin–orbit coupling rest on a further run, with no atom moved. All the others leave it out.", "The hull is built from a list of measured and predicted phases of these elements, in the same method. Most of those were relaxed by a learned potential and then loosely by DFT, which in a few left the potential's cell as it was.", "A label such as Mg1 counts that element's sites, in the structure's order.", "The formation energy is relative to hcp Mg, grey Sn and trigonal Se.", "Our list of phases has no other structure of this formula, so none was compared.", "The gap in r²SCAN+rVV10 is typically 20 to 30% too narrow, by our tests."], "values": {"formation_energy_eV_per_atom": -1.093, "energy_above_hull_meV_per_atom": 100, "cohesive_energy_eV_per_atom": 3.54, "band_gap_eV": 2.22, "gap_is_direct": false, "least_direct_gap_eV": 2.24, "density_g_per_cm3": 3.92, "volume_Å3_per_atom": 26.57, "magnetic_order": "none", "formation_energy_with_spin_orbit_eV_per_atom": -1.091, "band_gap_with_spin_orbit_eV": 2.15, "least_direct_gap_with_spin_orbit_eV": 2.15, "dimensions_of_bonding": 3, "is_polar": true, "nearest_neighbours_Å": {"Sn–Se": 2.46, "Mg–Se": 2.58}, "neighbours": {"Mg1 and Mg3": "4 Se at 2.58 to 2.66 Å [MgSe₄, with angles of 89 to 121°]", "Mg2 and Mg4": "5 Se at 2.60 to 3.00 Å", "Sn": "4 Se at 2.46 to 2.54 Å [SnSe₄ tetrahedron, angles 98 to 124°]", "Se1": "4 Mg (2 at 2.62, 1 at 2.66 and 1 at 2.70 Å)", "Se2 and Se4": "1 Sn at 2.46 to 2.50 Å and 2 Mg at 2.60 to 2.74 Å", "Se3": "4 Mg (1 at 2.58, 2 at 2.60 and 1 at 2.67 Å)", "Se5 and Se6": "1 Sn at 2.48 to 2.54 Å and 3 Mg at 2.60 to 3.00 Å"}, "shortest_distances_of_other_pairs_Å": {"Mg–Sn": 3.49, "Mg–Mg": 3.58}, "lowest_mixture_of_other_formulas": [{"formula": "MgSe", "space_group": "Fm-3m", "share_of_atoms": 0.727, "formation_energy_eV_per_atom": -1.473, "structure_is_from": "the Materials Project"}, {"formula": "SnSe2", "space_group": "P-3m1", "share_of_atoms": 0.273, "formation_energy_eV_per_atom": -0.443, "structure_is_from": "the Materials Project"}], "energy_above_that_mixture_meV_per_atom": 100}, "structure": {"cell": {"a": 12.886, "b": 7.339, "c": 13.01, "beta": 108.16}, "sites": [["Mg", "4a", 0, 0.1007, 0], ["Mg", "4a", 0.1253, 0.1031, 0.7897], ["Mg", "4a", 0.152, 0.3814, 0.4848], ["Mg", "4a", 0.3499, 0.1494, 0.1223], ["Sn", "4a", 0.4153, 0.2772, 0.7435], ["Se", "4a", 0.0331, 0.2228, 0.5891], ["Se", "4a", 0.1172, 0.2661, 0.2883], ["Se", "4a", 0.1707, 0.266, 0.9825], ["Se", "4a", 0.3288, 0.0164, 0.8035], ["Se", "4a", 0.345, 0.2156, 0.5418], ["Se", "4a", 0.3928, 0.4018, 0.2919]], "relaxed_in": "r²SCAN+rVV10", "before_relaxation": {"source": "a calculated one from the Alexandria database", "space_group": "Cc", "cell": {"a": 13.035, "b": 7.412, "c": 13.235, "beta": 107.77}, "sites": [["Mg", "4a", 0, 0.0973, 0], ["Mg", "4a", 0.1208, 0.1034, 0.7897], ["Mg", "4a", 0.152, 0.3808, 0.487], ["Mg", "4a", 0.3474, 0.1479, 0.1202], ["Sn", "4a", 0.4147, 0.2755, 0.7445], ["Se", "4a", 0.0317, 0.2235, 0.5903], ["Se", "4a", 0.1172, 0.2652, 0.2928], ["Se", "4a", 0.1696, 0.2654, 0.9823], ["Se", "4a", 0.3232, 0.0129, 0.7987], ["Se", "4a", 0.3462, 0.2184, 0.5432], ["Se", "4a", 0.3949, 0.4001, 0.293]]}}, "notes_on_the_results": {"notes": ["Through its 4 to 5 Se, each Mg shares edges with 0 to 2 Mg and 0 to 1 Sn, and corners with 6 to 9 Mg (Mg–Se–Mg 96 to 136°) and 1 to 2 Sn. Through its 4 Se, Sn shares edges with 2 Mg, and corners with 6 Mg.", "No moments survive from a start with parallel spins.", "The band gap is indirect, from a point near k = (0.14, 0.24, −0.06) to Γ. At their nearest, the two edges' k-points lie 0.22 Å⁻¹ apart. The least direct gap lies at Γ. Here k is in the reciprocal axes of the conventional cell."], "on_the_method": {"known_error": "On compounds with a large volume per atom in our tests, it missed measured formation enthalpies by 0.06 eV per atom and volumes by 1.7% on average. Its competing phases and elements may have used any of our builds. Put on one zero, their energies agreed within 0.13 meV per atom in nine of ten, but about one magnetic run in fifty ended in another state."}}, "run_times": {"relaxation_and_ground_state": ["The learned potential PET-MAD, first guess at the structure, which DFT may not use (22 atoms): 14 s on 4 vCPUs (Intel Xeon).", "r²SCAN+rVV10 single point, 2 runs (22 atoms): 18 s (64 k-points) and 21 s (18 k-points, spin-polarised) on 16 vCPUs (AMD EPYC).", "r²SCAN+rVV10 single point (22 atoms, 15 k-points): 37 s on 4 vCPUs (Intel Xeon).", "r²SCAN+rVV10 relaxation (22 atoms, 18 k-points, 6 steps): 19 s on 16 vCPUs (AMD EPYC).", "r²SCAN+rVV10 single point with band energies, 3 runs (22 atoms, 18 k-points): from 16 s (bands at 15 k-points) to 34 s (bands at 61 k-points) on 16 vCPUs (AMD EPYC), summing to 68 s.", "r²SCAN+rVV10+SOC single point with band energies (22 atoms, 15 k-points, bands at 10 k-points): 42 s on 16 vCPUs (AMD EPYC).", "Together these used 48 vCPU-minutes."]}}